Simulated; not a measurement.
{"formula": "PdO2", "space_group": "R-3m", "property": "electric field gradients and quadrupole couplings", "method": {"name": "r²SCAN+rVV10", "program": "dft", "known_error": "In our tests on 74 crystals, 83 quadrupole couplings of various elements lay typically 10% from the measured ones, and within 25% four times in five, though small ones can be far off."}, "notes": ["The gradients are for atoms at rest. Vzz is the tensor's principal value of largest size. A coupling is the size of eQVzz/h, for the isotope's tabulated quadrupole moment Q (Stone, IAEA, INDC(NDS)-0833, 2021).", "The remaining notes are on the crystal's structure and ground state.", "In our tests on compounds of Rh, Ir, Pd, Pt or Au with oxygen or a halogen, the gap in r²SCAN+rVV10 was typically 30 to 50% narrower than HSE06's, which may itself be too wide."], "caution": "The crystal's structure or ground state is in some doubt; see the notes after the results.", "values": {"sites": {"Pd": {"Vzz_1e21_V_per_m2": null}, "O": {"Vzz_1e21_V_per_m2": -5.57, "asymmetry": 0.0, "Vzz_axis": "along c", "isotope": "17O", "quadrupole_coupling_size_MHz": 3.45, "highest_NQR_line_MHz": 1.03}}}, "structure": {"cell": {"a": 3.048, "c": 12.755}, "sites": [["Pd", "3a", 0, 0, 0], ["O", "6c", 0, 0, 0.2573]], "relaxed_in": "r²SCAN+rVV10", "starting_structure": "a calculated one from the Open Quantum Materials Database"}, "ground_state": {"method": "r²SCAN+rVV10", "program": "dft", "energy_above_hull_meV_per_atom": 34, "magnetic_order": "none"}, "notes_on_the_results": {"notes": ["In 10²¹ V/m², Vzz comes out as −2.8 (asymmetry 0.00) at Pd. That isn't given as a value, since it's what is left of large parts that cancel, on which our codes have disagreed.", "By Löwdin's projections, O's p orbital along the axis of Vzz holds 1.68 electrons, and the two across it 1.55 each on average. These counts move charge from anions to cations, so they compare only between sites with like neighbours, and to about 0.03 electron. In our tests an imbalance of under 0.2 electron followed the gradient poorly.", "The remaining notes are on the crystal's structure and ground state.", "The crystal's relaxation began in space group C2/m with 3 atoms in the primitive cell, and ended within 0.03 Å of the higher symmetry of space group R-3m.", "The crystal lies 34 meV per atom above another structure of this formula, one built by analogy with a form of PtO₂, in space group Pnnm."]}, "run_times": {"this_property": ["r²SCAN+rVV10 single point with electric field gradients (3 atoms, 1,152 k-points): 6 s on 4 vCPUs (AMD EPYC).", "r²SCAN+rVV10 single point (3 atoms, 1,152 k-points): 7 s on 4 vCPUs (AMD EPYC).", "Together these used 52 vCPU-seconds."]}}